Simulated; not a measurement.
{"series": "Ions by the loss of X from Hf(NMe3)X4, in the gas", "what_changes": "the ligand X", "about": "These values are gathered from the members' own records, and the series may have further members that aren't given here. A pair of members is compared in the methods that have both. The methods disagree on it if two put it in opposite orders, each by more than any stated margin, and it's otherwise too close to tell if one is within that margin. Signs are counted likewise. A percentage is null where the mean size is within the margin. Agreement between methods doesn't show that they're right.", "quantities": [{"quantity": "the threshold at 0 K of dissociative attachment, with the electron on what is lost, in eV", "methods_and_checks": ["A threshold is the least energy that an electron has to bring for the parts at rest, with no barrier or resonance calculated, and a negative one means that the step gives out energy. Single points in PySCF, in a triple-zeta basis with diffuse functions (quadruple zeta for CCSD(T)), on ωB97X-D3(BJ) structures, with a shared spin–orbit shift and, unless the value is vertical, zero-point energy. A member may never have been made. Each ion has the lowest form that any start reached. Other isomers weren't searched for, and may lie lower. Thresholds of attachment aren't checked against measurements."], "members": [{"member": "e⁻ + HfF4(NMe3) → HfF3(NMe3) + F⁻ (X = F)", "ωB97M-V": 3.75, "PBE0-D3(BJ)": 3.64, "r²SCAN-D4": 3.72, "B2GP-PLYP-D3(BJ)": 3.71}, {"member": "e⁻ + HfCl4(NMe3) → HfCl3(NMe3) + Cl⁻ (X = Cl)", "ωB97M-V": 1.54, "PBE0-D3(BJ)": 1.53, "r²SCAN-D4": 1.53, "B2GP-PLYP-D3(BJ)": 1.68}, {"member": "e⁻ + Hf(OMe)4(NMe3) → Hf(OMe)3(NMe3) + OCH3⁻ (X = OMe, methoxo)", "ωB97M-V": 3.73, "PBE0-D3(BJ)": 3.54, "r²SCAN-D4": 3.53, "B2GP-PLYP-D3(BJ)": 3.75}], "agreement": {"margin": 0.05, "all methods": {"on_each_member's_sign": {"agree": 3, "disagree": 0}, "on_each_pair's_order": {"agree": 2, "disagree": 0, "too_close_to_tell": 1}}, "PBE0-D3(BJ) against ωB97M-V": {"on_each_member's_sign": {"agree": 3, "disagree": 0}, "on_each_pair's_order": {"agree": 2, "disagree": 0, "too_close_to_tell": 1}, "mean_difference": -0.103, "mean_absolute_difference_as_percent_of_the_mean_size": 3.4, "mean_absolute_difference_in_changes_between_members_as_percent_of_their_mean_size": 8.1}, "r²SCAN-D4 against ωB97M-V": {"on_each_member's_sign": {"agree": 3, "disagree": 0}, "on_each_pair's_order": {"agree": 2, "disagree": 0, "too_close_to_tell": 1}, "mean_difference": -0.08, "mean_absolute_difference_as_percent_of_the_mean_size": 2.7, "mean_absolute_difference_in_changes_between_members_as_percent_of_their_mean_size": 8.6}, "B2GP-PLYP-D3(BJ) against ωB97M-V": {"on_each_member's_sign": {"agree": 3, "disagree": 0}, "on_each_pair's_order": {"agree": 2, "disagree": 0, "too_close_to_tell": 1}, "mean_difference": 0.04, "mean_absolute_difference_as_percent_of_the_mean_size": 2.2, "mean_absolute_difference_in_changes_between_members_as_percent_of_their_mean_size": 8.1}}}, {"quantity": "the threshold at 0 K of dissociative ionisation, in eV", "methods_and_checks": ["A threshold is the least energy that an electron has to bring for the parts at rest, with no barrier or resonance calculated, and a negative one means that the step gives out energy. Single points in PySCF, in a triple-zeta basis with diffuse functions (quadruple zeta for CCSD(T)), on ωB97X-D3(BJ) structures, with a shared spin–orbit shift and, unless the value is vertical, zero-point energy. A member may never have been made. Each ion has the lowest form that any start reached. Other isomers weren't searched for, and may lie lower. The check that follows covers only the members that are marked as within it. On 16 measured thresholds of dissociative ionisation (of halomethanes, three hydrides and three carbonyls), ωB97M-V is off by a mean of 0.25 eV (2.1%), which passes the limit of 3% that was set beforehand, as do its trends."], "members": [{"member": "e⁻ + HfF4(NMe3) → HfF3(NMe3)⁺ + F + 2 e⁻ (X = F)", "ωB97M-V": 12.38, "PBE0-D3(BJ)": 12.17, "r²SCAN-D4": 12.35, "B2GP-PLYP-D3(BJ)": 12.34}, {"member": "e⁻ + HfCl4(NMe3) → HfCl3(NMe3)⁺ + Cl + 2 e⁻ (X = Cl)", "ωB97M-V": 10.49, "PBE0-D3(BJ)": 10.38, "r²SCAN-D4": 10.43, "B2GP-PLYP-D3(BJ)": 10.44}, {"member": "e⁻ + Hf(OMe)4(NMe3) → Hf(OMe)3(NMe3)⁺ + OCH3 + 2 e⁻ (X = OMe, methoxo)", "ωB97M-V": 9.0, "PBE0-D3(BJ)": 8.77, "r²SCAN-D4": 8.81, "B2GP-PLYP-D3(BJ)": 8.98}], "agreement": {"margin": 0.05, "all methods": {"on_each_member's_sign": {"agree": 3, "disagree": 0}, "on_each_pair's_order": {"agree": 3, "disagree": 0}}, "PBE0-D3(BJ) against ωB97M-V": {"on_each_member's_sign": {"agree": 3, "disagree": 0}, "on_each_pair's_order": {"agree": 3, "disagree": 0}, "mean_difference": -0.183, "mean_absolute_difference_as_percent_of_the_mean_size": 1.7, "mean_absolute_difference_in_changes_between_members_as_percent_of_their_mean_size": 3.6}, "r²SCAN-D4 against ωB97M-V": {"on_each_member's_sign": {"agree": 3, "disagree": 0}, "on_each_pair's_order": {"agree": 3, "disagree": 0}, "mean_difference": -0.0933, "mean_absolute_difference_as_percent_of_the_mean_size": 0.9, "mean_absolute_difference_in_changes_between_members_as_percent_of_their_mean_size": 4.7}, "B2GP-PLYP-D3(BJ) against ωB97M-V": {"on_each_member's_sign": {"agree": 3, "disagree": 0}, "on_each_pair's_order": {"agree": 3, "disagree": 0}, "mean_difference": -0.0367, "mean_absolute_difference_as_percent_of_the_mean_size": 0.3, "mean_absolute_difference_in_changes_between_members_as_percent_of_their_mean_size": 0.9}}}, {"quantity": "the threshold at 0 K of dissociative attachment, with the electron on what remains, in eV", "methods_and_checks": ["A threshold is the least energy that an electron has to bring for the parts at rest, with no barrier or resonance calculated, and a negative one means that the step gives out energy. Single points in PySCF, in a triple-zeta basis with diffuse functions (quadruple zeta for CCSD(T)), on ωB97X-D3(BJ) structures, with a shared spin–orbit shift and, unless the value is vertical, zero-point energy. A member may never have been made. Each ion has the lowest form that any start reached. Other isomers weren't searched for, and may lie lower. Thresholds of attachment aren't checked against measurements."], "members": [{"member": "e⁻ + HfF4(NMe3) → HfF3(NMe3)⁻ + F (X = F)", "ωB97M-V": 6.61, "PBE0-D3(BJ)": 6.49, "r²SCAN-D4": 6.68, "B2GP-PLYP-D3(BJ)": 6.6}, {"member": "e⁻ + HfCl4(NMe3) → HfCl3(NMe3)⁻ + Cl (X = Cl)", "ωB97M-V": 4.53, "PBE0-D3(BJ)": 4.59, "r²SCAN-D4": 4.62, "B2GP-PLYP-D3(BJ)": 4.58}, {"member": "e⁻ + Hf(OMe)4(NMe3) → Hf(OMe)3(NMe3)⁻ + OCH3 (X = OMe, methoxo)", "ωB97M-V": 5.32, "PBE0-D3(BJ)": 5.08, "r²SCAN-D4": 5.09, "B2GP-PLYP-D3(BJ)": 5.33}], "agreement": {"margin": 0.05, "all methods": {"on_each_member's_sign": {"agree": 3, "disagree": 0}, "on_each_pair's_order": {"agree": 3, "disagree": 0}}, "PBE0-D3(BJ) against ωB97M-V": {"on_each_member's_sign": {"agree": 3, "disagree": 0}, "on_each_pair's_order": {"agree": 3, "disagree": 0}, "mean_difference": -0.1, "mean_absolute_difference_as_percent_of_the_mean_size": 2.6, "mean_absolute_difference_in_changes_between_members_as_percent_of_their_mean_size": 14.4}, "r²SCAN-D4 against ωB97M-V": {"on_each_member's_sign": {"agree": 3, "disagree": 0}, "on_each_pair's_order": {"agree": 3, "disagree": 0}, "mean_difference": -0.0233, "mean_absolute_difference_as_percent_of_the_mean_size": 2.4, "mean_absolute_difference_in_changes_between_members_as_percent_of_their_mean_size": 15.4}, "B2GP-PLYP-D3(BJ) against ωB97M-V": {"on_each_member's_sign": {"agree": 3, "disagree": 0}, "on_each_pair's_order": {"agree": 3, "disagree": 0}, "mean_difference": 0.0167, "mean_absolute_difference_as_percent_of_the_mean_size": 0.4, "mean_absolute_difference_in_changes_between_members_as_percent_of_their_mean_size": 2.9}}}]}